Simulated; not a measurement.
{"title": "HCl breaking the last Si–N back bond of (*NH)SiF₂(CH₃), on α-cristobalite SiO₂(101) with 4.9 single silanols per nm²", "sort": "cleavage of the last back bond", "process": "chemical etching, by neutral molecules or atoms in a vacuum, with no ions, light or solvent", "equation": "(*NH)SiF₂(CH₃) + HCl(g) → *NH₂ + SiClF₂(CH₃)(g)", "notation": "A star marks an atom that is bound to the rest of the solid, a dot a dangling bond, and (g) one molecule or atom in the gas.", "surface": "α-cristobalite SiO₂(101) with 4.9 single silanols per nm². In place of one OH, a further Si atom with CH₃, F and F was bound to the surface through NH.", "molecules": ["HCl, hydrogen chloride"], "series": [{"series": "A molecule breaks one of a surface atom's bonds (the proton's relay: none; the surface: α-cristobalite SiO₂(101) with 4.9 single silanols per nm²; the site: 1; the bond: to *NH (a back bond); the atom's end groups: F₂(CH₃); the atom's bonds to the solid: 1; the added atom: Si through NH)", "what_changes": "the etchant", "here": "HCl"}, {"series": "A molecule breaks one of a surface atom's bonds (the etchant: HCl; the proton's relay: none; the surface: α-cristobalite SiO₂(101) with 4.9 single silanols per nm²; the site: 1; the bond: to *NH (a back bond); the atom's bonds to the solid: 1; the added atom: Si through NH)", "what_changes": "the atom's end groups", "here": "F₂(CH₃)"}], "method": {"slab": "The slab was cut from the bulk crystal, with two sheets of tetrahedra. Its lowest layers are held at the bulk's places, and their cut bonds are capped with H. Its top was annealed with the learned potential PET-MAD-S 1.6, and r²SCAN+rVV10 then chose among several forms. For this record DFT relaxed all but the 40 held atoms of the slab's 119 (Si₃₃CH₁₉NO₆₃F₂), in a periodic cell of 12.86 by 12.86 Å at 99° (1.63 nm²) that is 27.5 Å high. The cell's sides and the held atoms' places were set beforehand, with our DFT code, another plane-wave PAW code.", "dft": "Plane-wave PAW DFT in VASP 6.6.1, with a cutoff of 500 eV, the Γ point alone, Gaussian smearing of 0.01 eV and a dipole correction. Each gas is one molecule in a box, at the same cutoff. The PAW datasets are VASP's C_GW_new, Cl_h, F_GW_new, H_GW, N_GW_new, O_GW_new and Si, whose projectors are applied in real space on slabs. Structures were converged on r²SCAN+rVV10's own forces, to 0.03 eV/Å unless a doubt says otherwise, by our optimiser, in which a learned potential only chooses the next point. Each energy is then a single point from a fresh start, with its total moment held at a whole number. Where a closed shell on a slab had orbitals that polarise easily, or a narrow gap, a start with opposed moments was tried too, and a triplet if that won, if the gap was narrow or, in r²SCAN+rVV10, if one atom had filled and empty levels close together. A molecule with a small gap was tried at other total moments. Other methods began from r²SCAN+rVV10's moments, and on a slab kept an open shell's total. The lowest state is given, and that search can miss a lower one. The values in HSE06-D3(BJ), rev-vdW-DF2 and RPBE are such single points on r²SCAN+rVV10's structures, and not those methods' own minima or saddles. RPBE has no dispersion term, so can put a state that dispersion binds, as it does a large adsorbed molecule, far too high. Short launches in RPBE start each run, seed its spins, and print the charges of r²SCAN+rVV10's orbitals, which they then hold still. Their energies and forces, of which VASP can warn, aren't used. HSE06's exact exchange is on VASP's coarser grid (PRECFOCK = Fast), which by an estimate puts about 1% of such cases off by 0.02 to 0.05 eV, or over 10% of a small value.", "search": "Paths were searched with the potential PET-MAD (PET-MAD-S 1.6, learned from r²SCAN without spin), with D3(BJ) added. From 1 choice of reacting atoms it relaxed 171 poses with the bonds half made, tried to climb from 27 of them to saddles, and drove the bonds from 16 other starts, and found 21 paths, repeats included. 5 of the lowest paths were then tried in DFT. The record gives one that runs downhill from the gas if there is one, and otherwise the lowest, preferring those without side reactions. Each saddle has a negative curvature in DFT, and was followed down on both sides. A lower path, or another reaction altogether, may exist. Any barrier between the gas and the path's start wasn't searched for in DFT. Beside those counts, a second search from 40 new starts, with another learned potential, offered DFT two further paths. The lowest product was also sought by a second search, from new starts. Adsorbed forms were then sought again, by 266 relaxations on PET-MAD, this time also keeping those in which a proton passes to a base. DFT relaxed 1 of the new forms, which gave the adsorbed complex. That further search for adsorbed forms also began on N and O atoms within 5.8 Å of the reacting atom, as it did in only a few like steps.", "clusters": "A value “on a cluster” is the slab's in HSE06-D3(BJ), plus the named method's less HSE06-D3(BJ)'s on CH8ClF2NSi2, which is cut from each structure around the reacting atoms, with H on its 3 cut bonds. A gas is its own cluster. Those runs are PySCF's, all-electron and scalar-relativistic (X2C), with density fitting and no counterpoise correction. The functionals are in x2c-TZVPPall with added diffuse functions, and the VV10 and rVV10 terms are evaluated on densities that were converged without them. CCSD(T) is on restricted Hartree–Fock orbitals in x2c-TZVPPall, with a frozen core, and without the empty natural orbitals that MP2 and HSE06 hardly fill. MP2 adds those orbitals and the step to x2c-QZVPPall with diffuse functions, without extrapolating. Whatever the cluster leaves out, such as most of a molecule's binding by dispersion, stays the hybrid's. In six steps of deposition, ωB97M-V's values on a cluster lay a mean 0.07 eV (6%) from its values on the whole slab in our DFT code, mostly binding more, and 0.19 eV (25%) for one adsorption.", "zero_point_terms": "They are harmonic, from the vibrations of 12 atoms at and around the reacting bonds, with all the others held. DFT's are from central differences of 0.03 Å, which soften the turning of an X–H, so that a free H₂'s or HF's reads up to about 200i cm⁻¹. "}, "known_errors": ["Where 17 saddles from the same search were set against experiments, mostly for small molecules on silicon and metals, r²SCAN+rVV10's energy from the gas was off by 0.38 eV on average (70% of their mean size), and too low in 16. Against seven measured activation energies of eliminations from silanes, halodisilanes and germanes in the gas, r²SCAN+rVV10 with zero-point terms was off by 0.18 eV on average (8%), and missed our mark on the changes between like reactions (0.28 eV off, or about 100% of their mean size). On those molecules ωB97M-V (7%) and CCSD(T) (5%) met our marks. The highest step of one atom's removal didn't predict the measured activation energies of eight whole etches of Si and SiO₂, and missed our mark. Three of those, all by halogens or their atoms, had a stage for which no path to a stable product was found, and the other five were off by 0.8 eV on average (about 80%). These checks, and any counts of repeated searches, are from calculations in our DFT code, another code. The quickest 26 of 28 steps that were searched afresh in both codes had the same sort of outcome, though in one a search found only a part of the path. Their r²SCAN+rVV10 barriers and other energies differed by a mean 0.018 eV (under 2%), and by at most 0.05 eV but for two reaction energies (0.13 and 0.28 eV), whose searches probably found different products. The other 2 weren't compared.", "In a random 44 steps with a whole barrier, a harder search from another seed moved that by a mean 0.04 eV (3%), and lowered no highest saddle by over 0.05 eV, but in two it found only a barrier 0.3 or 0.5 eV (5 or 48%) higher. Of eight with a partial or stray path, it lowered one by 1.05 eV (75% of those barriers' mean). Of 11 with no barrier, it gave a saddle in one. ", "Energies are electronic ones, extrapolated to no smearing, with no zero-point, thermal or entropy terms and no spin–orbit coupling. They hold for this slab and coverage, and the slab's size wasn't varied for this case.", "A lower adsorbed form may still lie nearby. "], "doubts": ["Some of these results are doubtful; see the notes after them."], "reacting_bonds": {"mechanism_searched": "The reacting Si atom gains Cl, and the N atom from which it parts gains H.", "site_and_mechanism": "directly", "bonds_to_form": ["Si112–Cl120", "N111–H121"], "bonds_to_break": ["Cl120–H121", "Si112–N111"]}, "outcome": "One saddle was found on the path.", "values": [{"quantity": "barrier, for a later part of the step", "definition": "The energy of the saddle less that of the adsorbed complex. The path itself starts 0.46 eV above the latter, and no barrier between those two was calculated.", "eV": {"r²SCAN+rVV10": 0.58, "CCSD(T) on a cluster": 0.76, "HSE06-D3(BJ)": 0.63, "rev-vdW-DF2": 0.56, "RPBE": 0.68, "ωB97M-V on a cluster": 0.67}, "agreement": "The slab's 3 methods with dispersion span 0.07 eV, or 12% of r²SCAN+rVV10's value.", "zero_point_term_to_add_eV": {"r²SCAN+rVV10": 0.13}}, {"quantity": "saddle's energy from the gas, for a later part of the step", "definition": "The energy of the saddle less that of the reactants apart. It's negative where the saddle lies below the gas's level.", "eV": {"r²SCAN+rVV10": 0.08, "CCSD(T) on a cluster": 0.24, "HSE06-D3(BJ)": 0.09, "rev-vdW-DF2": 0.08, "RPBE": 0.58, "ωB97M-V on a cluster": 0.14}, "agreement": "The slab's 3 methods with dispersion agree on the sign, and span 0.01 eV. RPBE, without dispersion, has the same sign as r²SCAN+rVV10.", "zero_point_term_to_add_eV": {"r²SCAN+rVV10": 0.19}}, {"quantity": "reverse barrier, for a part of the step", "definition": "The energy of the saddle less that of the path's end.", "eV": {"r²SCAN+rVV10": 0.54, "CCSD(T) on a cluster": 0.62, "HSE06-D3(BJ)": 0.55, "rev-vdW-DF2": 0.52, "RPBE": 0.84, "ωB97M-V on a cluster": 0.57}, "agreement": "The slab's 3 methods with dispersion span 0.03 eV, or 6% of r²SCAN+rVV10's value.", "zero_point_term_to_add_eV": {"r²SCAN+rVV10": 0.07}}, {"quantity": "adsorption energy", "definition": "The energy of the adsorbed complex less that of the reactants apart. It's negative where the gas binds, before it reacts. Only places near the reacting sites were searched.", "eV": {"r²SCAN+rVV10": -0.49, "CCSD(T) on a cluster": -0.52, "HSE06-D3(BJ)": -0.54, "rev-vdW-DF2": -0.48, "RPBE": -0.1, "ωB97M-V on a cluster": -0.53}, "agreement": "The slab's 3 methods with dispersion agree on the sign, and span 0.06 eV, or 12% of r²SCAN+rVV10's value. RPBE, without dispersion, has the same sign as r²SCAN+rVV10.", "zero_point_term_to_add_eV": {"r²SCAN+rVV10": 0.06}}, {"quantity": "reaction energy", "definition": "The energy of the products apart less that of the reactants apart. It's negative where the step releases energy. The surface after was relaxed from this path's end, and may not be in its lowest form.", "eV": {"r²SCAN+rVV10": 0.03, "CCSD(T) on a cluster": 0.11, "HSE06-D3(BJ)": 0.06, "rev-vdW-DF2": 0.0, "RPBE": -0.35, "ωB97M-V on a cluster": 0.08}, "agreement": "The slab's 3 methods with dispersion span 0.06 eV.", "zero_point_term_to_add_eV": {"r²SCAN+rVV10": 0.1}}, {"quantity": "reaction energy to the lowest product found", "definition": "The same equation's energy, to the lowest product of a separate search over sites and conformers, which a learned potential proposed and DFT relaxed. No path to that product was calculated. This case's series take this value. Its route or site: directly. In it N111 is bonded to H121, H119 and Si81; H121 is bonded to N111.", "eV": {"r²SCAN+rVV10": -0.08, "HSE06-D3(BJ)": -0.05, "rev-vdW-DF2": -0.14, "RPBE": -0.39}, "agreement": "The slab's 3 methods with dispersion agree on the sign, and span 0.09 eV. RPBE, without dispersion, has the same sign as r²SCAN+rVV10."}, {"quantity": "reaction energy before anything leaves", "definition": "The energy of the path's end less that of the reactants apart.", "eV": {"r²SCAN+rVV10": -0.46, "CCSD(T) on a cluster": -0.38, "HSE06-D3(BJ)": -0.46, "rev-vdW-DF2": -0.43, "RPBE": -0.27, "ωB97M-V on a cluster": -0.43}, "agreement": "The slab's 3 methods with dispersion agree on the sign, and span 0.03 eV, or 7% of r²SCAN+rVV10's value. RPBE, without dispersion, has the same sign as r²SCAN+rVV10.", "zero_point_term_to_add_eV": {"r²SCAN+rVV10": 0.12}}, {"quantity": "desorption energy of what leaves", "definition": "The energy of the products apart less that of the path's end. It includes the surface's relaxation afterwards, and no barrier to it was searched for.", "eV": {"r²SCAN+rVV10": 0.49, "CCSD(T) on a cluster": 0.49, "HSE06-D3(BJ)": 0.52, "rev-vdW-DF2": 0.44, "RPBE": -0.08, "ωB97M-V on a cluster": 0.51}, "agreement": "The slab's 3 methods with dispersion agree on the sign, and span 0.08 eV, or 16% of r²SCAN+rVV10's value. RPBE, without dispersion, has the opposite sign to r²SCAN+rVV10.", "zero_point_term_to_add_eV": {"r²SCAN+rVV10": -0.02}}], "notes": ["No rate is given, since the barrier or the vibrations that were calculated don't support one."], "states": {"about": "All of these are r²SCAN+rVV10's, unless a key names another method. An atom's number is its place in the cell, and a bonded neighbour is any atom within about 1.3 times the sum of the covalent radii, which at a saddle can be a mere contact. Energies count from the surface before the step, with any arriving gas far away. An imaginary wavenumber is from DFT's curvature along a direction that the optimiser's model gave, so its size is roughly a lower limit. Stiff vibrations are the harmonic ones above 1300 cm⁻¹, of the atoms around the reacting bonds alone. A slab's gap and edges are those of the whole thin slab at its k-points, surface states and underside included, so they aren't the material's own. Where a molecule has no bound empty level, its LUMO is a state of its box. The dipole is the whole cell's, and is positive where its positive end is on top. Bader's charges are from VASP's smooth valence density, in basins that critic2 found, and in tests lay up to 0.23 e from those of our DFT code (about 6% of Si's, and 10% of H's). ", "in_order": [{"state": "the surface before the step", "is": "a minimum", "lengths_Å": {"Si112–N111": 1.69}, "stiff_vibrations_per_cm": [1439, 1441, 3030, 3113, 3119, 3451], "bonded_neighbours_Å": {"N111": "H119 1.02, Si112 1.69, Si81 1.71", "Si112": "F117 1.60, F118 1.60, N111 1.69, C113 1.83"}, "bader_charges_e": {"N111": -2.02, "Si112": 3.1}, "gap_eV": {"r²SCAN+rVV10": 6.02, "HSE06-D3(BJ)": 6.91}, "band_edges_from_the_vacuum_eV": {"r²SCAN+rVV10": {"highest_filled": -7.23, "lowest_empty": -1.21}, "HSE06-D3(BJ)": {"highest_filled": -8.01, "lowest_empty": -1.1}}, "dipole_e_Å": 0.26, "angles_deg": {"Si112–N111–Si81": 131}}, {"state": "the arriving gas", "is": "a molecule of HCl", "lengths_Å": {"Cl120–H121": 1.28}, "stiff_vibrations_per_cm": [2979], "bonded_neighbours_Å": {"Cl120": "H121 1.28", "H121": "Cl120 1.28"}, "bader_charges_e": {"Cl120": -0.3, "H121": 0.3}, "homo_lumo_gap_eV": {"r²SCAN+rVV10": 7.79, "HSE06-D3(BJ)": 8.3}}, {"state": "the adsorbed complex", "is": "a minimum off the path, the lowest that was found with the gas whole, which may lie at another site", "energy_eV": -0.49, "lengths_Å": {"Cl120–H121": 1.34, "H121–O98": 1.61, "Cl120–H104": 2.27}, "stiff_vibrations_per_cm": [1435, 1438, 2162, 3029, 3114, 3117, 3460], "bonded_neighbours_Å": {"O98": "H102 0.97, Si74 1.64", "H104": "O100 0.97", "Cl120": "H121 1.34", "H121": "Cl120 1.34"}, "bader_charges_e": {"O98": -1.47, "H104": 0.66, "Cl120": -0.46, "H121": 0.45, "sum over the atoms from the gas": -0.01}, "gap_eV": {"r²SCAN+rVV10": 6.06, "HSE06-D3(BJ)": 7.02}, "dipole_e_Å": -0.2}, {"state": "the path's start", "is": "a minimum", "energy_eV": -0.03, "lengths_Å": {"Si112–Cl120": 2.23, "N111–H121": 1.02, "Cl120–H121": 2.45, "Si112–N111": 1.92}}, {"state": "the saddle", "is": "a saddle", "energy_eV": 0.08, "lengths_Å": {"Si112–Cl120": 2.16, "N111–H121": 1.02, "Cl120–H121": 2.39, "Si112–N111": 2.09}, "angles_deg": {"H121–Cl120–Si112": 68, "N111–Si112–Cl120": 82, "Cl120–H121–N111": 103, "Si112–N111–H121": 106}, "stiff_vibrations_per_cm": [1446, 1449, 1551, 3036, 3115, 3148, 3373, 3456], "bonded_neighbours_Å": {"N111": "H121 1.02, H119 1.02, Si81 1.77, Si112 2.09", "Si112": "F118 1.61, F117 1.67, C113 1.85, N111 2.09, Cl120 2.16", "Cl120": "Si112 2.16", "H121": "N111 1.02"}, "bader_charges_e": {"N111": -1.71, "Si112": 3.02, "Cl120": -0.76, "H121": 0.48}, "gap_eV": {"r²SCAN+rVV10": 5.56, "HSE06-D3(BJ)": 6.46}, "dipole_e_Å": -0.66}, {"state": "the path's end", "is": "a minimum", "energy_eV": -0.46, "lengths_Å": {"Si112–Cl120": 2.03, "N111–H121": 1.01, "Cl120–H121": 3.54, "Si112–N111": 3.46}, "stiff_vibrations_per_cm": [1428, 1437, 1567, 3033, 3114, 3139, 3530, 3618], "bonded_neighbours_Å": {"N111": "H121 1.01, H119 1.01, Si81 1.69", "Si112": "F118 1.58, F117 1.60, C113 1.82, Cl120 2.03", "Cl120": "Si112 2.03", "H121": "N111 1.01"}, "bader_charges_e": {"N111": -1.68, "Si112": 3.04, "Cl120": -0.75, "H121": 0.46}, "gap_eV": {"r²SCAN+rVV10": 5.44, "HSE06-D3(BJ)": 6.34}, "dipole_e_Å": -0.02}, {"state": "the surface after the step", "is": "a minimum", "lengths_Å": {"N111–H121": 1.01}, "stiff_vibrations_per_cm": [1578, 3547, 3639], "bonded_neighbours_Å": {"N111": "H121 1.01, H119 1.01, Si81 1.69", "H121": "N111 1.01"}, "bader_charges_e": {"N111": -1.69, "H121": 0.46}, "gap_eV": {"r²SCAN+rVV10": 5.32, "HSE06-D3(BJ)": 6.2}, "band_edges_from_the_vacuum_eV": {"r²SCAN+rVV10": {"highest_filled": -6.66, "lowest_empty": -1.34}, "HSE06-D3(BJ)": {"highest_filled": -7.46, "lowest_empty": -1.26}}, "dipole_e_Å": 0.18}, {"state": "the leaving gas", "is": "a molecule of SiCH₃ClF₂", "lengths_Å": {"Si112–Cl120": 2.03}, "stiff_vibrations_per_cm": [1439, 1440, 3034, 3121, 3125], "bonded_neighbours_Å": {"Si112": "F117 1.58, F118 1.58, C113 1.83, Cl120 2.03", "Cl120": "Si112 2.03"}, "bader_charges_e": {"Si112": 3.08, "Cl120": -0.76}, "homo_lumo_gap_eV": {"r²SCAN+rVV10": 8.23, "HSE06-D3(BJ)": 8.59}}]}, "structures": {"about": "Positions in Å of the reacting groups and the atoms that hold them, with the vacuum along +z. The minima and saddles are r²SCAN+rVV10's. The slab is periodic in its plane, so two bonded atoms may be printed a cell apart.", "the path's start": "Si81 5.06 12.34 12.72; N111 4.66 11.74 14.35; Si112 4.70 13.06 15.76; C113 5.18 14.83 15.47; H114 4.81 15.18 14.50; H115 4.66 15.43 16.23; H116 6.25 15.02 15.55; F117 3.09 13.35 15.27; F118 4.20 12.47 17.16; H119 3.70 11.38 14.32; Cl120 6.76 12.30 16.12; H121 5.30 11.00 14.65", "the saddle": "Si81 5.08 12.34 12.75; N111 4.73 11.79 14.39; Si112 4.53 13.22 15.89; C113 5.11 14.82 15.17; H114 4.70 15.00 14.18; H115 4.74 15.62 15.83; H116 6.20 14.90 15.13; F117 2.95 13.14 15.36; F118 4.01 13.45 17.40; H119 3.82 11.32 14.38; Cl120 6.29 12.24 16.66; H121 5.42 11.13 14.74", "the path's end": "Si81 5.08 12.31 12.81; N111 4.87 11.73 14.38; Si112 3.86 14.21 16.56; C113 4.98 15.11 15.44; H114 4.41 15.55 14.61; H115 5.48 15.93 15.97; H116 5.73 14.45 15.02; F117 2.74 13.38 15.78; F118 3.03 15.23 17.46; H119 3.97 11.34 14.62; Cl120 4.79 12.93 17.83; H121 5.61 11.21 14.84"}, "notes_on_the_results": {"doubts": ["The path's start lies 0.46 eV above the adsorbed complex. No path up to it was converged, so a higher saddle may lie there.", "At the path's start Cl120–H121 parted already. No saddle was located for that, and one may lie higher.", "A rough scan along part of the path rose 0.36 eV above every state that is given. Scans can overshoot, but a higher saddle may have been missed."]}, "run_times": ["relaxations with the learned potential PET-MAD and D3(BJ) (119 atoms): 254 s on 8 vCPUs (AMD EPYC).", "search for the step's paths with the learned potential PET-MAD and D3(BJ) (121 atoms): 5,051 s on 16 vCPUs (AMD EPYC).", "starts for a second search with the learned potential PET-MAD and D3(BJ) (121 atoms): 542 s on 8 vCPUs (AMD EPYC).", "searches for saddles and their ends with a learned potential, and not DFT (121 atoms): 173 s on one shared H100.", "single points on a second search's paths with the learned potential PET-MAD and D3(BJ) (121 atoms): 293 s on 4 vCPUs (AMD EPYC).", "search for the lowest product with the learned potential PET-MAD and D3(BJ) (121 atoms): 304 s on 16 vCPUs (AMD EPYC).", "first guesses at the step's saddles with the learned potential PET-MAD and D3(BJ) (121 atoms): 422 s on 16 vCPUs (Intel Xeon).", "relaxations with a learned potential, and not DFT (113 atoms): 22 s on one shared H100.", "checks of the proposed structures with the learned potential PET-MAD and D3(BJ) (121 atoms): 32 s on 8 vCPUs (AMD EPYC).", "search for adsorbed complexes with the learned potential PET-MAD and D3(BJ), 2 runs (121 atoms): 532 to 1,300 s each on 16 vCPUs (AMD EPYC, Intel Xeon).", "single points of a molecule or a capped cluster in HSE06-D3(BJ), ωB97M-V, r²SCAN+rVV10, in a triple-zeta basis, in PySCF, 7 runs (2 to 15 atoms): 6 to 106 s each on 8 vCPUs (AMD EPYC, Intel Xeon).", "CCSD(T) of a molecule or a capped cluster in a triple-zeta basis, with MP2 in a quadruple-zeta one, in PySCF, 4 runs (2 to 13 atoms): 8 to 160 s each on 8 vCPUs (AMD EPYC, Intel Xeon).", "CCSD(T) of a molecule or a capped cluster in a triple-zeta basis, with MP2 in a quadruple-zeta one, in PySCF, 3 runs (15 atoms): 223 to 315 s each on 16 vCPUs (AMD EPYC, Intel Xeon)."]}